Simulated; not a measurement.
{"formula": "LiUI4Br2", "space_group": "C2/m", "property": "magnetic ground state among collinear orders", "method": {"name": "r²SCAN+rVV10", "program": "dft", "known_error": "On compounds of Ce, Yb and the actinides in our tests, it told rightly whether a magnet has a net moment or is an antiferromagnet in 29 of 41, and gave moments to 30 of 43 that have no magnetic order. Its competing phases and elements may have used any of our builds. Put on one zero, their energies agreed within 0.13 meV per atom in nine of ten, but about one magnetic run in fifty ended in another state."}, "notes": ["The moments are spins alone, and a site's is that within a sphere whose radius is about 0.4 of its atom's shortest bond.", "The values with spin–orbit coupling rest on a further run, with no atom moved and the spins started along c. All the others leave it out. A small change in an actinide's spin doesn't show that the coupling matters little.", "A partly filled 5f shell has several states in r²SCAN, and a calculation can end in one that is up to 0.1 eV per atom above the lowest, with another gap and another ranking of the magnetic orders.", "The moments on uranium are the spins alone, without the orbital moment, which opposes the spin and is usually as large or larger. The real moments on uranium, and their order, may be quite different, or they may vanish.", "r²SCAN puts the filled 5f levels of uranium too high and the empty ones too low, so the real gap may be much wider than r²SCAN's, as it was by 1.5 to 2 eV in our tests of three dioxides."], "caution": "Some of these results are doubtful; see the notes after them.", "values": {"magnetic_order": "antiferromagnetic", "kind_of_order_is_decided_in_this_method": true, "net_moment_μB_per_formula_unit": 0.0, "site_moments_μB": {"U": [1.32, -1.32], "I": [0.06, -0.06], "Br": [0.05, -0.05]}, "with_spin_orbit": {"sizes_of_spin_moments_μB": {"U": 1.19}}, "without_it_on_the_same_k_points": {"sizes_of_spin_moments_μB": {"U": 1.32}}, "list_of_orders": [{"order": "the ground state's order (spins opposed in none of the U–U pairs at 6.89 Å, none at 6.92 Å and all at 7.20 Å)", "energy_meV_per_magnetic_atom": -3.3}, {"order": "spins opposed in none of the U–U pairs at 6.89 Å, all at 6.92 Å and none at 7.20 Å", "energy_meV_per_magnetic_atom": -3.2}, {"order": "spins opposed in all of the U–U pairs at 6.89 Å, none at 6.92 Å and half at 7.20 Å", "energy_meV_per_magnetic_atom": -2.9}, {"order": "spins opposed in all of the U–U pairs at 6.89 Å, all at 6.92 Å and half at 7.20 Å", "energy_meV_per_magnetic_atom": -2.8}, {"order": "parallel spins", "energy_meV_per_magnetic_atom": 0}]}, "structure": {"cell": {"a": 6.886, "b": 12.658, "c": 6.923, "beta": 94.25}, "sites": [["Li", "2a", 0, 0, 0], ["U", "2c", 0, 0, 0.5], ["I", "8j", 0.1856, 0.1601, 0.755], ["Br", "4i", 0.2995, 0, 0.2704]], "relaxed_in": "r²SCAN+rVV10", "starting_structure": "a calculated one, made by putting other elements into a structure from the Materials Project or the Crystallography Open Database and relaxing it with the learned potential PET-OMat"}, "ground_state": {"method": "r²SCAN+rVV10", "program": "dft", "energy_above_hull_meV_per_atom": 12}, "notes_on_the_results": {"notes": ["By their coarse meshes of k-points, the list's energies can be several meV off.", "Spins are parallel out to 6.92 Å, and opposed in all of the U–U pairs at 7.20 Å and in none at 9.40 Å. The spins form alternating (010) layers, 6.3 Å apart. With its spins parallel, the net moment is 1.00 μB per formula unit, which counts the spin outside the spheres too.", "This is the lowest state found from 11 collinear starts. The list's distances and energies, per U, are from rougher runs with fewer k-points, on the structure relaxed from parallel spins. With the full k-points, and relaxed only where that promised a gain, this state lies 3.3 meV per U below parallel spins. Relaxing this order promised next to no gain, so its structure is the one to which the parallel start relaxed. The list leaves out further states, from −1.4 up."]}}